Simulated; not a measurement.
{"what": "the O 1s XPS line, atom by atom", "series": ["the O 1s line in this stack, by the atom's bonds and depth, with typical atoms of the commonest and the most unlike bondings", "the core lines of amorphous Al₂O₃ on amorphous InGaZnO₄ and of stacks made from the same glass, by the channel's share of In among In and Ga", "the O 1s line of O in each bonding at an interface, from that of the amorphous In₃GaZn₂O₈ there, by the stack", "the O 1s line of O in each bonding at an interface, from that of the amorphous Al₂O₃ there, by the stack"], "stack": "amorphous Al₂O₃ on amorphous In₃GaZn₂O₈", "model": "The clean cell has 270 atoms and is 11.0 × 11.0 Å in the plane. It repeats 15 Å of amorphous In₃GaZn₂O₈ and 12 Å of amorphous Al₂O₃, with no vacuum. The periodic stack has 15 Å of amorphous In₃GaZn₂O₈ and 12 Å of amorphous Al₂O₃, with two abrupt interfaces and no hydrogen. Both glasses were melted and quenched together, with walls to keep their cations from mixing, on the learned potential NEP89, and then annealed on the learned potential PET-MAD, while a restraint kept the layers from polarising along the normal. This one was chosen from 8 that r²SCAN relaxed, by their energies, gaps, built-in fields and odd coordinations. It was quenched as InGaZnO₄, and In then replaced half of the Ga, evenly in depth and on the sites with more neighbours. r²SCAN aged it by keeping whichever of 882 local disturbances lowered it, and relaxed its atoms and its period at a fixed area. The glass rearranged on that replacement, with atoms moving by up to 2.1 Å, so a site may have other neighbours than in the InGaZnO₄ stack. It is one model of many possible local structures.", "method": "XPS binding energies by ΔSCF in VASP 6.6.1, with plane waves to 420 eV and PAW potentials, in the screened hybrid HSE06, the meta-GGA r²SCAN and the GGA PBEsol, each self-consistent. A binding energy is the total energy with one core electron taken from one atom, less the ground state's, with the atoms held. The valence electrons relax about the hole. The hole is spherical and has no spin, and the other core electrons are frozen, so there are no multiplets, spin–orbit splittings, satellites or widths. The structures were relaxed beforehand in our DFT code's HSE06. The runs have the one k-point (¼, ¼, ¼). The electron leaves the cell, and the hole's periodic images are removed by this study's own solution of Komsa and Pasquarello's model, with the layers' calculated optical permittivities. That leaves a lone hole at its nearest interface, with the thick layer on each side going on for ever, and with any layer of under 8.5 Å between them as it is. No layer has free carriers. The PAW files are Al_GW, Ga_d, In_d, O and Zn. VASP's warning from BRMIX comes once, as a charged cell's run starts from neutral atoms' densities, and is harmless there. Where mixing didn't settle, a run went on by direct minimisation, and any error from FEXCP is that first try's.", "known_errors": "Against measurements, this study's HSE06 values (r²SCAN's at metals) were off on average by 0.32 eV (28.4%) in 55 shifts of atoms at interfaces or defects (with the right sign in 50 of the 51 of 0.3 eV or more), 0.33 eV (12.1%) in 16 shifts between layers (with the right sign in 16 of the 16 of 0.3 eV or more) and 0.42 eV (42% of a typical shift of 1 eV) in 38 lines counted from another element's or from a metal's Fermi level. Our marks are 25% with nine right signs in ten for each of the first two groups, and 0.5 eV for the third. By those, the first misses. Without GeO₂'s values, whose miss led us to change Ge's PAW file, the first group was 0.29 eV (26.6%) off, and the first misses. 49 more measured values have no calculated one. A measured peak's assignment to a bonding is itself often inferred, and some were measured on another shell, as Ga's and Ge's 3d. Of the shifts in the first two groups, O's 12 were 0.50 eV (32.1%) off. As a test of the frozen core, HSE06's shifts between gas molecules were set against all-electron ΔSCF in PySCF: O 1s was, on average over 15 shifts, 0.02 eV (1%) off. In r²SCAN, a cell of twice the area moved six shifts in three clean stacks by up to 0.04 eV (4% of a shift of 1 eV), and a 4 × 4 mesh of k-points by up to 0.01. A shift between two layers includes this model's interface dipole. Its error can only be judged from the band offsets, which have the functional's own error too.", "conventions": "A shift is positive where the binding energy is higher, and counts from a layer's mean line in the clean stack: O 1s from that of the amorphous In₃GaZn₂O₈ and O 1s from that of the amorphous Al₂O₃. A mean line is that of the layer's regular inner atoms, with their mean initial state and the mean screening of up to three of them. A shift's initial-state part is that of the core's Kohn–Sham level in the ground state, and its final-state part is the rest, which comes from how the hole is screened. Where both layers have an element, each atom's shift counts from the layer in which it lies. No shift between the two layers is given, since this model's interface dipole is probably far from a real stack's. Each binding energy is calculated as a difference from the same line in a gas, and put on an absolute scale by the measured O 1s at 539.9 eV in H₂O (as given in Huang, J. Chem. Theory Comput., 20, 7990, 2024). A shift uses no measured value. The valence edge of amorphous In₃GaZn₂O₈ is its bulk's, at the layer's middle in the clean stack, in each functional's own bands, and a crystal's includes spin–orbit coupling. Its distance from this cell's last filled level is our DFT code's, with r²SCAN's for PBEsol. A measurement from the Fermi level is higher by that level's height over the edge. An IAO charge is an atom's charge in our DFT code's intrinsic atomic orbitals, in HSE06, without the hole. Atoms keep their numbers in the clean stack. A depth counts from the plane that divides two layers, which an interface's own atoms can lie on either side of. Interface 1 is amorphous In₃GaZn₂O₈ under amorphous Al₂O₃. Interface 2 is amorphous In₃GaZn₂O₈ over amorphous Al₂O₃.", "mean_lines": [{"line": "O 1s", "layer": "amorphous In₃GaZn₂O₈", "inner_atoms": 47, "of_which_a_hole_counts_in_the_mean": 3, "shift_eV": "the zero", "O 1s binding energy from the valence edge of amorphous In₃GaZn₂O₈, eV": {"HSE06": 527.79, "r²SCAN": 528.61, "PBEsol": 528.94}, "standard_deviation_of_their_initial_state_shifts_in_PBEsol_eV": 0.36, "slope_of_the_layer's_initial_state_shifts_along_z_in_PBEsol_eV_per_nm": 0.07, "part of the line that is screening by the other layers, in the continuum model, eV": 0.03}, {"line": "O 1s", "layer": "amorphous Al₂O₃", "inner_atoms": 37, "of_which_a_hole_counts_in_the_mean": 3, "shift_eV": "the zero", "standard_deviation_of_their_initial_state_shifts_in_PBEsol_eV": 0.4, "slope_of_the_layer's_initial_state_shifts_along_z_in_PBEsol_eV_per_nm": 0.36, "part of the line that is screening by the other layers, in the continuum model, eV": -0.06}], "atoms_with_a_hole": [{"atom": "O242", "place": "7.1 Å into the amorphous In₃GaZn₂O₈ from interface 1", "bonds_angstrom": {"Zn57": 1.893, "In37": 2.019, "In30": 2.034}, "bond_angles_degrees": [102, 103, 154], "iao_charge": -1.01, "O 1s shift, eV": {"HSE06": -1.09, "r²SCAN": -1.04, "PBEsol": -0.97}, "parts_of_PBEsol's_shift_eV": {"initial_state": -1.11, "final_state": 0.14}}, {"atom": "O237", "place": "7.0 Å into the amorphous In₃GaZn₂O₈ from interface 1", "bonds_angstrom": {"Zn56": 1.944, "Zn54": 2.112, "In33": 2.169, "In21": 2.198}, "iao_charge": -1.09, "O 1s shift, eV": {"HSE06": -0.17, "r²SCAN": -0.15, "PBEsol": -0.14}, "parts_of_PBEsol's_shift_eV": {"initial_state": -0.05, "final_state": -0.09}}, {"atom": "O130", "place": "2.2 Å into the amorphous In₃GaZn₂O₈ from interface 1", "bonds_angstrom": {"Al149": 1.744, "In31": 2.001, "In40": 2.139}, "bond_angles_degrees": [98, 113, 147], "iao_charge": -0.88, "O 1s shift, eV": {"HSE06": -0.29, "r²SCAN": -0.27, "PBEsol": -0.3}, "parts_of_PBEsol's_shift_eV": {"initial_state": -0.88, "final_state": 0.58}}, {"atom": "O84", "place": "1.1 Å into the amorphous In₃GaZn₂O₈ from interface 1", "bonds_angstrom": {"Ga7": 1.859, "Zn59": 1.98, "In14": 2.121}, "bond_angles_degrees": [103, 107, 130], "iao_charge": -0.94, "O 1s shift, eV": {"HSE06": 0.1, "r²SCAN": 0.12, "PBEsol": 0.12}, "parts_of_PBEsol's_shift_eV": {"initial_state": -0.08, "final_state": 0.2}}, {"atom": "O105", "place": "0.6 Å into the amorphous In₃GaZn₂O₈ from interface 1", "bonds_angstrom": {"Al169": 1.706, "Al149": 1.731, "In40": 2.242}, "bond_angles_degrees": [95, 127, 133], "iao_charge": -0.91, "O 1s shift, eV": {"HSE06": 0.22, "r²SCAN": 0.26, "PBEsol": 0.19}, "parts_of_PBEsol's_shift_eV": {"initial_state": -0.86, "final_state": 1.05}}, {"atom": "O225", "place": "0.2 Å into the amorphous Al₂O₃ from interface 1", "bonds_angstrom": {"Al146": 1.803, "Ga7": 1.869, "In25": 2.196}, "bond_angles_degrees": [110, 114, 133], "iao_charge": -0.83, "O 1s shift, eV": {"HSE06": -0.11, "r²SCAN": -0.17, "PBEsol": -0.19}, "parts_of_PBEsol's_shift_eV": {"initial_state": 0.62, "final_state": -0.81}}, {"atom": "O134", "place": "0.4 Å into the amorphous Al₂O₃ from interface 1", "bonds_angstrom": {"Al149": 1.771, "Al182": 1.8, "Al179": 2.092}, "bond_angles_degrees": [93, 126, 127], "iao_charge": -0.89, "O 1s shift, eV": {"HSE06": -0.02, "r²SCAN": -0.02, "PBEsol": -0.07}, "parts_of_PBEsol's_shift_eV": {"initial_state": 0.25, "final_state": -0.32}}, {"atom": "O101", "place": "1.3 Å into the amorphous Al₂O₃ from interface 1", "bonds_angstrom": {"Al178": 1.793, "Al164": 1.799, "Ga11": 1.9}, "bond_angles_degrees": [102, 118, 134], "iao_charge": -0.86, "O 1s shift, eV": {"HSE06": 0.41, "r²SCAN": 0.38, "PBEsol": 0.33}, "parts_of_PBEsol's_shift_eV": {"initial_state": 0.63, "final_state": -0.3}}, {"atom": "O220", "place": "4.7 Å into the amorphous Al₂O₃ from interface 1", "bonds_angstrom": {"Al183": 1.773, "Al167": 1.777, "Al188": 1.841}, "bond_angles_degrees": [109, 121, 129], "iao_charge": -0.89, "O 1s shift, eV": {"HSE06": 0.47, "r²SCAN": 0.47, "PBEsol": 0.43}, "parts_of_PBEsol's_shift_eV": {"initial_state": 0.3, "final_state": 0.13}}, {"atom": "O217", "place": "5.3 Å into the amorphous Al₂O₃ from interface 2", "bonds_angstrom": {"Al174": 1.791, "Al151": 1.816, "Al161": 1.822}, "bond_angles_degrees": [107, 115, 138], "iao_charge": -0.89, "O 1s shift, eV": {"HSE06": 0.04, "r²SCAN": 0.04, "PBEsol": 0.04}, "parts_of_PBEsol's_shift_eV": {"initial_state": 0.01, "final_state": 0.03}}, {"atom": "O236", "place": "4.2 Å into the amorphous Al₂O₃ from interface 2", "bonds_angstrom": {"Al158": 1.733, "Al151": 1.812, "Al150": 2.068}, "bond_angles_degrees": [89, 96, 172], "iao_charge": -0.92, "O 1s shift, eV": {"HSE06": -0.55, "r²SCAN": -0.53, "PBEsol": -0.51}, "parts_of_PBEsol's_shift_eV": {"initial_state": -0.36, "final_state": -0.15}}, {"atom": "O194", "place": "1.4 Å into the amorphous Al₂O₃ from interface 2", "bonds_angstrom": {"Al177": 1.765, "Al181": 1.779, "Al160": 1.786}, "bond_angles_degrees": [109, 125, 126], "iao_charge": -0.91, "O 1s shift, eV": {"HSE06": 0.69, "r²SCAN": 0.68, "PBEsol": 0.62}, "parts_of_PBEsol's_shift_eV": {"initial_state": 0.53, "final_state": 0.09}}, {"atom": "O120", "place": "0.6 Å into the amorphous Al₂O₃ from interface 2", "bonds_angstrom": {"Al173": 1.72, "Al155": 1.83, "Zn55": 1.924}, "bond_angles_degrees": [94, 129, 137], "iao_charge": -1.04, "O 1s shift, eV": {"HSE06": -0.5, "r²SCAN": -0.51, "PBEsol": -0.51}, "parts_of_PBEsol's_shift_eV": {"initial_state": -0.12, "final_state": -0.39}}, {"atom": "O94", "place": "0.2 Å into the amorphous In₃GaZn₂O₈ from interface 2", "bonds_angstrom": {"Al155": 1.867, "Al148": 1.937, "Zn49": 2.044, "In28": 2.348}, "iao_charge": -0.95, "O 1s shift, eV": {"HSE06": 0.92, "r²SCAN": 0.93, "PBEsol": 0.86}, "parts_of_PBEsol's_shift_eV": {"initial_state": 0.36, "final_state": 0.5}}, {"atom": "O93", "place": "1.0 Å into the amorphous In₃GaZn₂O₈ from interface 2", "bonds_angstrom": {"Zn48": 1.949, "In9": 2.025, "In26": 2.077}, "bond_angles_degrees": [94, 108, 146], "iao_charge": -0.98, "O 1s shift, eV": {"HSE06": -0.39, "r²SCAN": -0.35, "PBEsol": -0.36}, "parts_of_PBEsol's_shift_eV": {"initial_state": -0.44, "final_state": 0.08}}, {"atom": "O109", "place": "1.7 Å into the amorphous In₃GaZn₂O₈ from interface 2", "bonds_angstrom": {"Zn49": 1.949, "Zn55": 1.959, "In35": 2.099, "In32": 2.308}, "iao_charge": -1.08, "O 1s shift, eV": {"HSE06": 0.56, "r²SCAN": 0.58, "PBEsol": 0.56}, "parts_of_PBEsol's_shift_eV": {"initial_state": 0.47, "final_state": 0.09}}, {"atom": "O232", "place": "4.9 Å into the amorphous In₃GaZn₂O₈ from interface 2", "bonds_angstrom": {"Ga16": 1.844, "Zn57": 2.009, "In4": 2.242, "In23": 2.303}, "iao_charge": -0.9, "O 1s shift, eV": {"HSE06": 0.51, "r²SCAN": 0.51, "PBEsol": 0.49}, "parts_of_PBEsol's_shift_eV": {"initial_state": 0.39, "final_state": 0.1}}, {"atom": "O195", "place": "6.3 Å into the amorphous In₃GaZn₂O₈ from interface 2", "bonds_angstrom": {"Zn50": 1.931, "In24": 2.022, "In34": 2.105}, "bond_angles_degrees": [102, 119, 137], "iao_charge": -0.98, "O 1s shift, eV": {"HSE06": -0.43, "r²SCAN": -0.4, "PBEsol": -0.4}, "parts_of_PBEsol's_shift_eV": {"initial_state": -0.38, "final_state": -0.02}}, {"atom": "O95", "place": "6.6 Å into the amorphous In₃GaZn₂O₈ from interface 2", "bonds_angstrom": {"Zn60": 1.977, "In23": 2.082, "In17": 2.108, "In13": 2.157}, "iao_charge": -0.93, "O 1s shift, eV": {"HSE06": 0.02, "r²SCAN": 0.01, "PBEsol": 0.03}, "parts_of_PBEsol's_shift_eV": {"initial_state": 0.0, "final_state": 0.03}}], "agreement_of_the_functionals_on_those_shifts": {"margin": 0.1, "all methods": {"on_each_atom's_sign": {"agree": 15, "disagree": 0, "too_close_to_tell": 4}, "on_each_pair's_order": {"agree": 150, "disagree": 0, "too_close_to_tell": 21}}, "r²SCAN against HSE06": {"on_each_atom's_sign": {"agree": 15, "disagree": 0, "too_close_to_tell": 4}, "on_each_pair's_order": {"agree": 153, "disagree": 0, "too_close_to_tell": 18}, "mean_difference": 0.00789, "mean_absolute_difference_as_percent_of_the_mean_size": 5.2, "mean_absolute_difference_in_changes_between_atoms_as_percent_of_their_mean_size": 5.0}, "PBEsol against HSE06": {"on_each_atom's_sign": {"agree": 15, "disagree": 0, "too_close_to_tell": 4}, "on_each_pair's_order": {"agree": 151, "disagree": 0, "too_close_to_tell": 20}, "mean_difference": -0.00895, "mean_absolute_difference_as_percent_of_the_mean_size": 9.7, "mean_absolute_difference_in_changes_between_atoms_as_percent_of_their_mean_size": 9.7}}, "PBEsol's initial-state shifts of all the O atoms, with no hole": [{"layer": "amorphous In₃GaZn₂O₈", "bonded_to": "one Al, one Ga and one In", "atoms": 5, "mean_eV": -0.2, "range_eV": [-0.46, 0.1]}, {"layer": "amorphous In₃GaZn₂O₈", "bonded_to": "two In, one Al and one Ga", "atoms": 1, "mean_eV": -0.06}, {"layer": "amorphous In₃GaZn₂O₈", "bonded_to": "one Al, one Ga and one Zn", "atoms": 1, "mean_eV": -0.56}, {"layer": "amorphous In₃GaZn₂O₈", "bonded_to": "two In and one Al", "atoms": 3, "mean_eV": -0.68, "range_eV": [-0.88, -0.43]}, {"layer": "amorphous In₃GaZn₂O₈", "bonded_to": "two In, one Al and one Zn", "atoms": 1, "mean_eV": -0.12}, {"layer": "amorphous In₃GaZn₂O₈", "bonded_to": "one Al, one In and one Zn", "atoms": 3, "mean_eV": -0.44, "range_eV": [-0.73, 0.06]}, {"layer": "amorphous In₃GaZn₂O₈", "bonded_to": "two Ga and one In", "atoms": 2, "mean_eV": 0.7, "range_eV": [0.62, 0.77]}, {"layer": "amorphous In₃GaZn₂O₈", "bonded_to": "two Ga and one Zn", "atoms": 1, "mean_eV": -0.13}, {"layer": "amorphous In₃GaZn₂O₈", "bonded_to": "two Ga and two Zn", "atoms": 2, "mean_eV": 0.68, "range_eV": [0.6, 0.77]}, {"layer": "amorphous In₃GaZn₂O₈", "bonded_to": "two In and one Ga", "atoms": 3, "mean_eV": -0.31, "range_eV": [-0.58, 0.06]}, {"layer": "amorphous In₃GaZn₂O₈", "bonded_to": "three In and one Ga", "atoms": 1, "mean_eV": -0.08}, {"layer": "amorphous In₃GaZn₂O₈", "bonded_to": "two In, one Ga and one Zn", "atoms": 6, "mean_eV": 0.26, "range_eV": [-0.04, 0.66]}, {"layer": "amorphous In₃GaZn₂O₈", "bonded_to": "one Ga, one In and one Zn", "atoms": 6, "mean_eV": -0.11, "range_eV": [-0.78, 0.3]}, {"layer": "amorphous In₃GaZn₂O₈", "bonded_to": "two Zn, one Ga and one In", "atoms": 4, "mean_eV": 0.41, "range_eV": [-0.01, 0.66]}, {"layer": "amorphous In₃GaZn₂O₈", "bonded_to": "two Zn and one Ga", "atoms": 2, "mean_eV": 0.13, "range_eV": [0.09, 0.16]}, {"layer": "amorphous In₃GaZn₂O₈", "bonded_to": "three In", "atoms": 4, "mean_eV": -0.22, "range_eV": [-0.31, -0.09]}, {"layer": "amorphous In₃GaZn₂O₈", "bonded_to": "four In", "atoms": 2, "mean_eV": 0.05, "range_eV": [-0.02, 0.12]}, {"layer": "amorphous In₃GaZn₂O₈", "bonded_to": "three In and one Zn", "atoms": 15, "mean_eV": -0.01, "range_eV": [-0.48, 0.36]}, {"layer": "amorphous In₃GaZn₂O₈", "bonded_to": "two In and one Zn", "atoms": 9, "mean_eV": -0.45, "range_eV": [-1.11, -0.09]}, {"layer": "amorphous In₃GaZn₂O₈", "bonded_to": "two In and two Zn", "atoms": 7, "mean_eV": 0.11, "range_eV": [-0.11, 0.47]}, {"layer": "amorphous In₃GaZn₂O₈", "bonded_to": "two Zn and one In", "atoms": 1, "mean_eV": -0.53}, {"layer": "amorphous Al₂O₃", "bonded_to": "two Al", "atoms": 1, "mean_eV": -0.96}, {"layer": "amorphous Al₂O₃", "bonded_to": "three Al", "atoms": 48, "mean_eV": 0.04, "range_eV": [-1.05, 0.78]}, {"layer": "amorphous Al₂O₃", "bonded_to": "four Al", "atoms": 10, "mean_eV": 0.36, "range_eV": [-0.01, 1.08]}, {"layer": "amorphous Al₂O₃", "bonded_to": "three Al and one In", "atoms": 2, "mean_eV": 0.52, "range_eV": [0.21, 0.84]}, {"layer": "amorphous Al₂O₃", "bonded_to": "three Al and one Zn", "atoms": 2, "mean_eV": 0.18, "range_eV": [0.17, 0.18]}, {"layer": "amorphous Al₂O₃", "bonded_to": "two Al and one Ga", "atoms": 2, "mean_eV": 0.26, "range_eV": [-0.12, 0.63]}, {"layer": "amorphous Al₂O₃", "bonded_to": "two Al, one Ga and one In", "atoms": 1, "mean_eV": 0.72}, {"layer": "amorphous Al₂O₃", "bonded_to": "two Al and one In", "atoms": 8, "mean_eV": 0.02, "range_eV": [-0.39, 0.37]}, {"layer": "amorphous Al₂O₃", "bonded_to": "two Al, one In and one Zn", "atoms": 2, "mean_eV": 0.77, "range_eV": [0.68, 0.87]}, {"layer": "amorphous Al₂O₃", "bonded_to": "two Al and one Zn", "atoms": 2, "mean_eV": 0.15, "range_eV": [-0.12, 0.43]}, {"layer": "amorphous Al₂O₃", "bonded_to": "two Al and two Zn", "atoms": 1, "mean_eV": 0.74}], "median minutes for one hole on 32 CPUs, with each functional starting from the last one's orbitals": {"PBEsol": 5.5, "r²SCAN": 5.2, "HSE06": 52.9}, "run_times": ["single points of the ground state in VASP, in PBEsol, then r²SCAN, then HSE06 (270 atoms): 5,388 s on 32 vCPUs (AMD EPYC).", "single points with a core hole in VASP, in PBEsol, then r²SCAN, then HSE06, 19 runs (270 atoms): 2,311 to 4,992 s each on 32 vCPUs (AMD EPYC, Intel Xeon)."]}